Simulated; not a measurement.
{"formula": "LuCuIn", "space_group": "P-62m", "property": "surface energy and work function", "of": {"face": "(0 0 0 1)", "terminations": ["Lu3Cu, with Cu2In3 at 1.89 Å beneath it as cut", "Cu2In3, with Lu3Cu at 1.89 Å beneath it as cut"]}, "method": {"name": "r²SCAN on a slab", "program": "dft", "known_error": "In our r²SCAN tests, work functions were 0.2 eV too low on average and up to 0.7 (37 faces of 16 crystals), and five elements' mean surface energies within 21% of measurement; compounds' are untested."}, "notes": ["The surface stress is rough: in our test on one face of a metal, it went from 0.8 to 1.9 N/m with the mesh and the thickness.", "The cut breaks 19.1 Lu–In (3.10 to 3.25 Å), 12.7 Lu–Cu (2.93 Å) and 6.4 Cu–In (2.69 Å) bonds per nm², for the two new faces together.", "The slab's two sides differ, so its energy and stress are their means, and any pair of numbers is in the order of the terminations.", "The slab is bare and stoichiometric. A learned potential (PET-OMat) chose its cut and starting positions, from which r²SCAN relaxed it, with its middle held. A reconstruction may have been missed, and no other thickness was tried."], "values": {"mean_surface_energy_J_per_m2": 1.4, "work_function_eV": [3.37, 4.35], "mean_tensile_surface_stress_averaged_over_directions_N_per_m": 1.4, "outer_atoms_move_out_from_slab_middle_A": [{"Lu": -0.09, "Cu": 0.0}, {"Cu": -0.13, "In": 0.06}]}, "structure": {"cell": {"a": 7.372, "c": 3.789}, "sites": [["Lu", "3f", 0.4086, 0, 0], ["Cu", "1a", 0, 0, 0], ["Cu", "2d", "1/3", "2/3", 0.5], ["In", "3g", 0.7415, 0, 0.5]], "relaxed_in": "r²SCAN", "starting_structure": "a calculated one from the Open Quantum Materials Database", "slab": {"atoms": 27, "thickness_A": 11.4, "surface_cell": {"a": 7.37, "b": 7.37, "gamma": 120.0}}}, "ground_state": {"method": "r²SCAN", "program": "dft", "energy_above_hull_meV_per_atom": 0, "magnetic_order": "none"}, "run_times": {"this_property": ["The learned potential PET-OMat, first guess at the structure, which DFT may not use (9 atoms): 11 s on 4 vCPUs (AMD EPYC).", "The learned potential PET-OMat, screening and relaxations of candidate slabs, 3 runs (at most 112 atoms): from 31 s (1 face) to 3.4 min (11 faces) on 16 vCPUs, summing to 4.6 min.", "r²SCAN relaxation in a fixed cell, 4 runs (cell with vacuum): from 26 s (27 atoms, 25 k-points, 5 steps) to 1.7 min (36 atoms, 25 k-points, 6 steps) on 16 vCPUs (AMD EPYC), summing to 4.0 min.", "r²SCAN single point, 5 runs: from 27 s (27 atoms, 64 k-points, cell with vacuum) to 71 s (36 atoms, 60 k-points, cell with vacuum) on 16 vCPUs (AMD EPYC), summing to 4.7 min.", "r²SCAN single point, 3 runs (9 atoms): from 38 s (1,152 k-points) to 2.0 min (1,320 k-points) on 4 vCPUs (AMD EPYC), summing to 4.7 min.", "Together these used 3.9 vCPU-hours.", "These runs were for 4 cuts of its faces together."]}}